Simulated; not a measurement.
{"material": "amorphous SiO₂/largely crystalline HfO₂ with an oxide layer of 50% W and 50% Zr", "family": "dipole layers between amorphous silica and largely crystalline hafnia", "design": {"dopant": "W", "codopant": "Zr", "share": 50}, "added_cations_1e14_per_cm2": {"W": 3.63, "Zr": 3.63}, "method": "Learned potentials made this structure. NEP89 quenched the two films, and PET-MAD relaxed them, and then, with every mass set to 25 u, melted the middle of the stack at 5000 K, held it at 3200 K for 4.5 ps, cooled it to 1400 K in 9 ps and then to 100 K, and relaxed it. r²SCAN at 500 eV (PAW, Γ point, dipole correction) then relaxed it for up to 12 steps, towards 0.12 eV/Å. Atoms tagged 0 stayed where the potentials put them, and those tagged 2 moved as one body. The undoped stacks' and crystalline oxides' values were calculated beforehand in the DFT code, with the same PAW files. A threshold shift is the vacuum step of a blank, which is the same stack with a layer of HfO₂, less this stack's.", "check_against_measurements": "This method missed its check: for six elements, differences between mean shifts were 0.32 V off, where 0.25 was allowed and predicting no change gives 0.44. That supports a large change's direction, and not its size. The other quantities are unchecked. No measured shift was compared for W. No measured shift was compared for Zr.", "limits": "There is no silicon channel, gate metal or fixed charge, and the layer was put at the interface by hand. The potentials have no explicit long-range electrostatics. PET-MAD's energies favour large dipoles more than r²SCAN's do, so it probably exaggerates differences between layers. The slab's free faces can set its gap. The melt's height is fixed by an assumed volume for each oxide, which the added thickness mostly repeats.", "note": "This is one small glass. Its step scatters from glass to glass by 0.6 to 1.2 V, depending on the layer, so only the mean of many is a prediction. A state's shares are as the DFT code divides it among the atoms, and another division would give other shares.", "zero_of_the_shifts": "The blank only adds HfO₂ to HfO₂, which should shift nothing, yet its vacuum step lies 0.26 ± 0.05 V from that of the stack with no layer, for an unknown cause. So the zero of these shifts is unsure by about that much, and those from the blank were mostly more negative than the measured ones. This layer's mean shift is negative from the blank and positive from the stack with no layer, so the calculation doesn't show which way it moves a threshold.", "threshold_shift_of_all_cells_V": {"mean": -0.053, "standard_error": 0.065, "cells": 128, "mean_from_the_stack_with_no_layer": 0.211}, "r2SCAN": {"vacuum_step_hafnia_less_silica_eV": -0.012, "slab_gap_eV": 2.895, "highest_filled_state_shares": {"O": 0.95, "Si": 0.0, "Hf": 0.05, "Zr": 0.0, "W": 0.0}, "lowest_empty_state_shares": {"O": 0.39, "Si": 0.0, "Hf": 0.06, "Zr": 0.01, "W": 0.54}, "threshold_shift_V": -0.956, "largest_force_left_eV_per_angstrom": 0.059, "dopants": {"W": {"effective_coordination_number": 4.35, "oxygen_bond_angstrom": 1.812, "share_of_its_oxygens_on_Si": 0.06, "share_of_its_oxygens_on_Hf": 0.61}, "Zr": {"effective_coordination_number": 4.56, "oxygen_bond_angstrom": 2.031, "share_of_its_oxygens_on_Si": 0.4, "share_of_its_oxygens_on_Hf": 0.5}}, "Si_O_Si_bridges": 42, "oxygens_on_one_Si": 12, "O_O_bonds": 0}, "structure_from_the_learned_potentials": {"cell_angstrom": [10.5, 10.5, 30.0], "elements": "O O O Si O O Si O O Si Si Si O O Si Si O Si O Si O Si Si Si O O Si O Si O O O Si Si O O Si O O Si O O Si O O O O O O O O O O Si O Si Si O O Si O O O O O O O O Si O O O O Hf Hf O O O O O O O O Hf Hf O O Hf O O O Hf O O O O Hf Hf O O O O Hf O Hf O O O Hf O Hf Hf O O O O O Hf Hf Hf O O O Hf Hf O O Hf O Hf O O O Hf O Hf O O O O Hf O Hf O O Zr O Zr O O O O W W O O Zr O W W O O O O Zr O O O O O O O", "tags": "0110111100111100010000100000110111010111101111010000110011100111100010102121122122212112121111111122221112222122121112211221221112222211211222111111111111111111111111111111", "positions_angstrom": [[9.99, 1.163, 5.359], [7.085, 1.088, 11.16], [5.27, 0.319, 12.993], [6.334, 0.602, 7.149], [10.3, 8.18, 9.315], [5.904, 4.94, 11.737], [6.841, 0.615, 12.746], [0.923, 9.453, 11.51], [8.33, 4.993, 7.852], [7.31, 4.896, 9.116], [0.002, 1.65, 9.227], [4.322, 8.38, 9.848], [7.916, 9.195, 10.503], [0.075, 2.914, 10.227], [10.016, 8.405, 7.74], [2.273, 7.023, 6.969], [2.165, 5.665, 6.071], [6.027, 6.406, 11.113], [5.89, 4.426, 8.436], [10.462, 2.546, 6.148], [2.137, 4.033, 8.141], [7.879, 7.685, 5.926], [2.57, 4.778, 12.189], [8.198, 4.75, 6.235], [9.816, 9.944, 7.239], [5.176, 10.099, 6.597], [4.969, 8.501, 6.819], [7.59, 0.715, 6.131], [3.075, 3.5, 14.826], [7.073, 6.319, 9.85], [8.616, 7.689, 7.364], [3.393, 3.856, 13.227], [10.495, 4.209, 11.144], [7.92, 8.516, 11.977], [2.608, 6.528, 8.494], [7.688, 3.709, 10.124], [9.007, 10.452, 5.914], [1.109, 4.113, 12.29], [3.029, 4.712, 10.603], [7.752, 0.192, 9.929], [3.051, 0.468, 11.494], [3.49, 7.952, 6.375], [3.226, 7.339, 13.599], [6.717, 7.456, 12.151], [9.184, 0.84, 9.63], [4.431, 4.087, 15.503], [8.546, 9.016, 5.162], [9.18, 4.547, 11.98], [6.987, 0.029, 8.514], [0.841, 7.789, 7.019], [8.214, 6.169, 5.392], [1.482, 3.083, 5.788], [4.583, 6.977, 10.618], [4.213, 10.009, 12.12], [6.249, 7.796, 6.081], [5.566, 3.624, 7.037], [2.157, 5.161, 9.307], [3.493, 8.792, 12.901], [1.302, 0.696, 9.482], [2.477, 4.132, 6.556], [10.492, 2.224, 7.731], [7.23, 1.963, 13.534], [5.04, 9.486, 10.801], [2.752, 8.911, 9.812], [2.286, 6.432, 12.48], [5.664, 2.043, 7.349], [4.088, 3.887, 6.408], [4.992, 8.235, 8.408], [1.981, 10.204, 10.547], [6.736, 4.058, 5.988], [0.648, 5.466, 10.112], [9.41, 3.754, 5.805], [3.637, 0.498, 22.824], [8.945, 0.336, 20.758], [2.225, 5.755, 23.309], [1.545, 7.644, 18.578], [2.375, 9.611, 20.999], [8.846, 2.256, 24.788], [8.848, 9.252, 24.79], [2.371, 5.48, 20.968], [1.11, 0.505, 23.023], [6.361, 4.006, 23.024], [0.788, 9.256, 24.835], [4.688, 4.842, 17.637], [10.142, 0.504, 24.416], [5.133, 9.373, 20.889], [8.923, 7.71, 17.432], [2.226, 9.255, 23.309], [6.497, 4.767, 16.623], [8.847, 5.756, 24.791], [7.319, 7.486, 15.05], [3.037, 7.597, 16.91], [2.531, 2.219, 21.187], [5.216, 0.23, 18.796], [7.67, 5.749, 21.261], [8.211, 0.731, 18.918], [8.792, 4.204, 20.649], [6.638, 2.17, 19.0], [8.889, 7.499, 22.831], [3.596, 9.253, 24.782], [8.89, 0.5, 22.832], [0.787, 2.256, 24.836], [8.628, 7.49, 20.685], [8.682, 10.09, 15.827], [6.37, 2.868, 15.63], [6.362, 0.507, 23.023], [3.636, 4.002, 22.826], [1.108, 4.005, 23.021], [4.889, 7.505, 24.41], [9.947, 6.05, 20.074], [7.477, 9.256, 23.316], [2.224, 2.256, 23.308], [2.795, 5.676, 17.682], [6.035, 2.255, 24.837], [5.086, 2.263, 20.504], [4.818, 6.69, 16.514], [0.333, 0.943, 20.306], [4.889, 0.504, 24.409], [10.142, 4.004, 24.415], [1.178, 9.486, 19.313], [0.137, 10.204, 17.777], [1.111, 7.504, 23.022], [6.362, 7.506, 23.025], [3.838, 3.961, 20.74], [4.889, 4.005, 24.41], [6.036, 5.754, 24.838], [7.697, 3.802, 19.114], [6.009, 5.938, 14.995], [2.593, 0.836, 18.967], [7.476, 2.256, 23.315], [3.594, 2.253, 24.779], [3.596, 5.756, 24.78], [0.789, 5.754, 24.835], [10.141, 7.504, 24.415], [5.363, 1.14, 15.594], [1.335, 5.676, 19.232], [3.638, 7.501, 22.824], [10.026, 8.978, 20.307], [5.013, 4.968, 19.56], [8.886, 4.003, 22.832], [7.476, 5.756, 23.317], [6.036, 9.257, 24.837], [3.85, 0.523, 20.677], [7.543, 2.091, 16.998], [2.446, 7.464, 14.99], [3.918, 0.944, 16.848], [4.587, 6.517, 13.716], [7.38, 3.671, 12.166], [0.237, 3.616, 20.218], [0.166, 4.896, 17.593], [4.231, 7.958, 18.756], [1.729, 4.402, 15.14], [7.882, 8.572, 16.387], [0.046, 4.294, 15.916], [9.324, 7.712, 12.13], [0.511, 2.238, 17.897], [9.38, 1.069, 17.123], [6.877, 4.328, 14.109], [1.309, 2.313, 19.475], [5.624, 8.862, 19.237], [9.565, 5.406, 15.084], [9.796, 2.67, 15.695], [5.073, 2.75, 17.686], [3.255, 9.597, 16.826], [0.414, 7.631, 11.061], [2.606, 3.635, 19.074], [7.708, 9.763, 13.011], [7.736, 9.326, 21.256], [2.788, 2.063, 15.492], [6.96, 7.671, 19.492], [7.962, 2.193, 21.12], [6.474, 9.072, 17.372]]}, "structure_after_r2SCAN": {"cell_angstrom": [10.5, 10.5, 30.0], "elements": "O O O Si O O Si O O Si Si Si O O Si Si O Si O Si O Si Si Si O O Si O Si O O O Si Si O O Si O O Si O O Si O O O O O O O O O O Si O Si Si O O Si O O O O O O O O Si O O O O Hf Hf O O O O O O O O Hf Hf O O Hf O O O Hf O O O O Hf Hf O O O O Hf O Hf O O O Hf O Hf Hf O O O O O Hf Hf Hf O O O Hf Hf O O Hf O Hf O O O Hf O Hf O O O O Hf O Hf O O Zr O Zr O O O O W W O O Zr O W W O O O O Zr O O O O O O O", "tags": "0110111100111100010000100000110111010111101111010000110011100111100010102121122122212112121111111122221112222122121112211221221112222211211222111111111111111111111111111111", "positions_angstrom": [[9.99, 1.163, 5.359], [7.088, 1.141, 11.073], [5.327, 0.533, 12.936], [6.334, 0.602, 7.149], [10.319, 8.18, 9.316], [5.989, 5.013, 11.722], [6.908, 0.794, 12.681], [0.998, 9.495, 11.475], [8.33, 4.993, 7.852], [7.31, 4.896, 9.116], [0.044, 1.685, 9.237], [4.396, 8.472, 9.862], [7.989, 9.246, 10.5], [0.2, 2.92, 10.268], [10.016, 8.405, 7.74], [2.273, 7.023, 6.969], [2.165, 5.665, 6.071], [6.112, 6.485, 11.122], [5.89, 4.426, 8.436], [10.462, 2.546, 6.148], [2.137, 4.033, 8.141], [7.879, 7.685, 5.926], [2.778, 4.881, 12.16], [8.198, 4.75, 6.235], [9.816, 9.944, 7.239], [5.176, 10.099, 6.597], [4.969, 8.501, 6.819], [7.59, 0.715, 6.131], [3.583, 3.843, 14.766], [7.1, 6.345, 9.818], [8.616, 7.689, 7.364], [3.703, 3.989, 13.124], [10.684, 4.251, 11.15], [8.015, 8.643, 12.002], [2.608, 6.528, 8.494], [7.776, 3.736, 10.099], [9.007, 10.452, 5.914], [1.325, 4.177, 12.278], [3.173, 4.785, 10.555], [7.782, 0.231, 9.904], [3.102, 0.588, 11.414], [3.49, 7.952, 6.375], [3.469, 7.492, 13.544], [6.874, 7.505, 12.159], [9.211, 0.895, 9.615], [4.962, 4.473, 15.328], [8.546, 9.016, 5.162], [9.37, 4.719, 11.889], [6.987, 0.029, 8.514], [0.841, 7.789, 7.019], [8.214, 6.169, 5.392], [1.482, 3.083, 5.788], [4.677, 7.102, 10.668], [4.306, 10.186, 12.044], [6.249, 7.796, 6.081], [5.566, 3.624, 7.037], [2.232, 5.167, 9.299], [3.628, 8.931, 12.781], [1.329, 0.705, 9.429], [2.477, 4.132, 6.556], [10.492, 2.224, 7.731], [7.42, 2.156, 13.376], [5.129, 9.638, 10.728], [2.828, 8.976, 9.791], [2.501, 6.518, 12.503], [5.664, 2.043, 7.349], [4.088, 3.887, 6.408], [4.992, 8.235, 8.408], [2.042, 10.258, 10.513], [6.736, 4.058, 5.988], [0.768, 5.487, 10.104], [9.41, 3.754, 5.805], [4.428, 1.096, 22.619], [9.708, 0.916, 20.562], [3.015, 6.353, 23.104], [2.215, 8.171, 18.434], [3.126, 10.194, 20.778], [9.636, 2.854, 24.584], [9.638, 9.85, 24.585], [3.14, 6.036, 20.759], [1.9, 1.103, 22.819], [7.151, 4.604, 22.819], [1.578, 9.854, 24.631], [5.27, 5.303, 17.464], [10.932, 1.102, 24.211], [5.858, 9.904, 20.712], [9.551, 8.217, 17.167], [3.016, 9.852, 23.105], [7.04, 5.248, 16.404], [9.637, 6.354, 24.586], [7.848, 7.892, 14.856], [3.623, 8.057, 16.78], [3.282, 2.807, 20.979], [5.88, 0.723, 18.612], [8.418, 6.335, 21.051], [8.931, 1.279, 18.735], [9.538, 4.802, 20.44], [7.405, 2.751, 18.836], [9.68, 8.097, 22.627], [4.386, 9.85, 24.577], [9.68, 1.098, 22.628], [1.578, 2.854, 24.632], [9.371, 8.089, 20.498], [9.303, 10.575, 15.612], [6.89, 3.273, 15.545], [7.152, 1.105, 22.819], [4.427, 4.6, 22.621], [1.899, 4.603, 22.816], [5.68, 8.103, 24.206], [10.672, 6.638, 19.913], [8.268, 9.854, 23.112], [3.014, 2.854, 23.104], [3.4, 6.169, 17.529], [6.826, 2.853, 24.632], [5.84, 2.812, 20.305], [5.38, 7.154, 16.299], [1.091, 1.54, 20.113], [5.679, 1.102, 24.205], [10.932, 4.602, 24.21], [1.935, 10.046, 19.093], [0.827, 10.765, 17.59], [1.901, 8.102, 22.818], [7.153, 8.104, 22.821], [4.593, 4.517, 20.553], [5.68, 4.602, 24.205], [6.826, 6.352, 24.633], [8.481, 4.364, 18.881], [6.498, 6.366, 14.783], [3.316, 1.416, 18.772], [8.266, 2.854, 23.111], [4.385, 2.851, 24.575], [4.387, 6.354, 24.576], [1.58, 6.352, 24.631], [10.932, 8.102, 24.21], [5.939, 1.508, 15.497], [2.018, 6.202, 19.094], [4.429, 8.098, 22.62], [10.779, 9.574, 20.101], [5.761, 5.486, 19.334], [9.677, 4.601, 22.628], [8.267, 6.354, 23.113], [6.826, 9.855, 24.632], [4.606, 1.084, 20.494], [8.183, 2.573, 16.824], [2.802, 7.777, 14.969], [4.526, 1.37, 16.794], [4.867, 6.741, 13.631], [7.565, 3.84, 12.129], [1.012, 4.24, 19.992], [0.744, 5.474, 17.457], [4.956, 8.4, 18.603], [2.315, 4.847, 15.076], [8.479, 9.043, 16.132], [0.613, 4.848, 15.795], [9.427, 7.87, 12.191], [1.187, 2.815, 17.7], [10.044, 1.562, 16.903], [7.371, 4.673, 13.973], [2.038, 2.887, 19.251], [6.319, 9.37, 19.06], [10.219, 5.975, 14.88], [10.363, 3.223, 15.535], [5.761, 3.227, 17.502], [3.77, 10.057, 16.792], [0.464, 7.677, 11.073], [3.395, 4.144, 18.842], [7.749, 9.928, 12.981], [8.484, 9.928, 21.046], [3.314, 2.452, 15.504], [7.714, 8.25, 19.294], [8.716, 2.788, 20.907], [7.108, 9.554, 17.153]]}, "run_times": ["melt and quench of 2 cells with the learned potential PET-MAD, 64 runs (172 atoms): 2,809 to 6,011 s each on 4 vCPUs (AMD EPYC, Intel Xeon).", "r²SCAN relaxation, 128 runs (172 atoms): 131 to 934 s each on 16 vCPUs (AMD EPYC, Intel Xeon).", "HSE06 single point, 4 runs (172 atoms): 763 to 1,164 s each on 16 vCPUs (Intel Xeon)."]}